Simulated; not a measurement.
{"formula": "YbGe(PO4)2", "space_group": "C2/c", "property": "band gap", "method": {"name": "HSE06, without phonons or spin–orbit coupling, but for the values that name the coupling", "program": "dft", "known_error": "In our tests on two compounds of divalent ytterbium, HSE06's gap without spin–orbit coupling was 0.3 and 0.85 eV narrower than the measured one."}, "notes": ["The change that spin–orbit coupling makes to the gap is from HSE06 made self-consistent with it.", "HSE06 puts ytterbium's filled 4f levels too high, so a gap that starts from them is too narrow, and far too narrow with the coupling.", "Coordinates of k are in the reciprocal axes of the conventional cell.", "The remaining notes are on the crystal's structure and ground state.", "r²SCAN binds trivalent Yb too weakly, by about 0.6 eV for each Yb atom beyond its usual error, and divalent YbCl₂ by 0.4, in our tests against measurement."], "caution": "The crystal's structure or ground state is in some doubt; see the notes after the results.", "values": {"band_gap_eV": 1.83, "gap_type": "direct", "valence_top_at": "Γ", "conduction_bottom_at": "Γ", "least_direct_gap_eV": 1.83, "band_gap_with_spin_orbit_eV": 1.21, "least_direct_gap_with_spin_orbit_eV": 1.21}, "structure": {"cell": {"a": 15.767, "b": 5.086, "c": 7.816, "beta": 116.69}, "sites": [["Yb", "4e", 0, 0.6649, 0.25], ["Ge", "4c", 0.25, 0.25, 0], ["P", "8f", 0.1425, 0.2353, 0.2568], ["O", "8f", 0.0452, 0.2807, 0.0942], ["O", "8f", 0.1421, 0.032, 0.8556], ["O", "8f", 0.1616, 0.4631, 0.4042], ["O", "8f", 0.2251, 0.2268, 0.2062]], "relaxed_in": "r²SCAN", "starting_structure": "a guess, made by putting other elements into another crystal's structure, and relaxing or resizing it with learned potentials"}, "ground_state": {"method": "r²SCAN", "program": "dft", "energy_above_hull_meV_per_atom": 80, "band_gap_eV": 0.0, "band_gap_with_spin_orbit_eV": 0.0, "magnetic_order": "none"}, "notes_on_the_results": {"notes": ["The valence bands are as high at the zone-boundary point k = (0.5, 0.5, 0), to within 0.01 eV.", "The structure was relaxed as a metal's, since r²SCAN leaves it no gap.", "The remaining notes are on the crystal's structure and ground state.", "r²SCAN puts ytterbium's filled 4f states too high, which often closes a gap. In that functional the crystal's electrons nearly fill whole bands, so the real one may well be a semiconductor.", "Spin–orbit coupling takes the ground state's density of states at the Fermi level from 0.17 to 0.00 per eV per atom."]}, "run_times": {"this_property": ["HSE06 single point with band energies, 3 runs (24 atoms, bands at 4 k-points): from 1.8 min (16 k-points) to 7.5 min (72 k-points) on 16 vCPUs (Intel Xeon), summing to 12 min.", "HSE06+SOC single point (24 atoms, 36 k-points): 55 min on 16 vCPUs (Intel Xeon).", "Together these used 18 vCPU-hours."]}}